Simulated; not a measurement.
{"material": "amorphous Ti₀.₈P₀.₂O₂.₁ on Ge", "family": "amorphous insulators on silicon, germanium and other cubic channels", "design": {"channel": "Ge", "host": "Ti", "guest": "P", "share": 0.2, "nitrogen": 0}, "what": "one cell of amorphous Ti₀.₈P₀.₂O₂.₁", "formula": "Ti24O63P6", "method": "Quenched from the melt with the learned potential PET-MAD, which also gave the vibrations, and relaxed with its cell in r²SCAN (our DFT code). The gap with vibrations is from one snapshot, so its difference from the gap at rest is noisy. A gap is at Γ. It passes over one filled level for every 20 anions, and up to as many empty ones that are spread over fewer than ten atoms. The number of empty levels that are passed over is 2 in r²SCAN, 1 in HSE06, and in dielectric-dependent PBE0 1 at rest and 0 in the snapshot. So those four gaps may not all end on the same level. With no empty level passed over in each, and the same filled ones, the gaps would be 3.35, 4.54, 5.62 and 5.43 eV. Our DFT code is version 0.2.0, and VASP is version 6.6.1, in our patched build r10. PET-MAD gives forces in two ways, as the gradient of its energy and by a quicker direct prediction, which needn't agree with it. This cell was quenched with the gradient, and the glasses in the method's own check against measurements with the direct forces. The optical permittivity is from r²SCAN in VASP.", "check_against_measurements": {"summary": "This method failed its check, against internal photoemission from one group on 12 channels and photoemission from seven groups on silicon. Between channels, a change in the insulator's conduction edge over the channel's valence edge was 0.68 eV off (root mean square), where 0.5 was allowed and predicting no change gives 0.70. A change of insulator was 0.69 eV off for electrons, against 0.64, and 0.87 for holes, against 0.92. Without silica, both were about twice as far off as predicting no change. Against internal photoemission, the conduction edges of insulators other than silica lay 0.5 eV too low on silicon, on average, and 0.5 eV too high on germanium. Barriers for holes were 0.7 eV too high on average, and Al₂O₃'s and HfO₂'s on silicon 0.9 to 2.3 eV too high. Nine of the alloy channels weren't compared, SiGe among them. The channel's gap, which the barrier for electrons subtracts, is unchecked, as are the density, the permittivity and the bonds.", "properties": {}}, "caveats": ["By our own rule, a cell is partly crystallised if its cations' strongest Bragg peak is over half a perfect crystal's. Glassy ones have 0.15 to 0.4 of it, and some lie between.", "The hybrid's gaps of these glasses can miss those of real films by about 2 eV either way. Silica's is 9.9 eV against a measured 8.9 (Afanas'ev and Stesmans, 2000)."], "quench_ps": 14.1, "partly_crystallised": false, "density_g_cm3": 2.832, "optical_permittivity_zz": 3.549, "gap_ev": {"r2scan": 3.523, "hse06": 4.654, "dielectric_dependent_pbe0": 5.737, "dielectric_dependent_pbe0_with_vibrations": 5.431}, "cations": {"P": {"anions_around": 4.0, "median_bond_angstrom": 1.535}, "Ti": {"anions_around": 5.292, "median_bond_angstrom": 1.912}}, "largest_force_left_ev_angstrom": 0.035, "structure_from_learned_potential": {"lattice_angstrom": [[11.128, 0.0, 0.0], [0.0, 11.128, 0.0], [0.0, 0.0, 11.128]], "sites_fractional": [["Ti", 0.52, 0.4432, 0.1569], ["O", 0.2279, 0.1875, 0.6241], ["Ti", 0.3596, 0.7563, 0.6204], ["Ti", 0.8831, 0.1332, 0.1154], ["O", 0.7069, 0.1726, 0.0984], ["P", 0.3944, 0.9622, 0.9982], ["Ti", 0.5719, 0.9498, 0.4151], ["Ti", 0.1687, 0.1567, 0.9985], ["O", 0.6044, 0.0528, 0.5409], ["P", 0.5032, 0.5343, 0.6665], ["O", 0.5191, 0.2519, 0.4792], ["O", 0.6629, 0.8073, 0.4483], ["Ti", 0.7323, 0.3615, 0.744], ["O", 0.9717, 0.5056, 0.9023], ["O", 0.8094, 0.9827, 0.0789], ["O", 0.6414, 0.8536, 0.0892], ["O", 0.3007, 0.2596, 0.3955], ["Ti", 0.7296, 0.454, 0.3288], ["O", 0.6107, 0.6975, 0.8732], ["O", 0.3195, 0.7449, 0.4692], ["Ti", 0.0614, 0.6568, 0.952], ["O", 0.4814, 0.5905, 0.103], ["P", 0.0134, 0.7058, 0.4579], ["O", 0.054, 0.682, 0.7912], ["O", 0.0428, 0.0698, 0.0698], ["O", 0.9702, 0.6117, 0.1196], ["O", 0.2954, 0.4763, 0.3635], ["O", 0.4035, 0.3489, 0.2175], ["Ti", 0.9259, 0.3508, 0.8988], ["Ti", 0.7594, 0.6317, 0.8937], ["O", 0.9986, 0.2095, 0.5072], ["P", 0.5643, 0.1796, 0.5837], ["O", 0.3315, 0.9229, 0.6491], ["Ti", 0.4205, 0.3913, 0.4144], ["O", 0.4192, 0.937, 0.3865], ["O", 0.7399, 0.4597, 0.9032], ["Ti", 0.559, 0.7163, 0.0274], ["Ti", 0.8207, 0.8006, 0.0977], ["O", 0.4672, 0.158, 0.6809], ["Ti", 0.2644, 0.521, 0.8025], ["O", 0.2156, 0.2623, 0.1008], ["O", 0.6298, 0.4811, 0.6761], ["O", 0.8947, 0.1482, 0.2722], ["O", 0.4164, 0.8287, 0.0189], ["O", 0.4126, 0.991, 0.8644], ["O", 0.1282, 0.4822, 0.2035], ["O", 0.9188, 0.458, 0.2873], ["O", 0.8958, 0.294, 0.0541], ["O", 0.2977, 0.3508, 0.827], ["O", 0.0967, 0.2795, 0.3233], ["Ti", 0.1778, 0.285, 0.756], ["P", 0.7626, 0.7302, 0.3943], ["O", 0.7787, 0.3307, 0.4113], ["O", 0.1854, 0.031, 0.426], ["Ti", 0.235, 0.3557, 0.2562], ["O", 0.2697, 0.6589, 0.7037], ["O", 0.8798, 0.7473, 0.952], ["O", 0.2054, 0.5706, 0.9421], ["O", 0.0994, 0.8069, 0.471], ["O", 0.6392, 0.0147, 0.2858], ["O", 0.7469, 0.5973, 0.4225], ["O", 0.7661, 0.2537, 0.8684], ["Ti", 0.2525, 0.8813, 0.3939], ["O", 0.0096, 0.6065, 0.5506], ["O", 0.6724, 0.2382, 0.6453], ["O", 0.4859, 0.0392, 0.0689], ["O", 0.5608, 0.4613, 0.3368], ["O", 0.2112, 0.859, 0.2434], ["O", 0.1293, 0.7977, 0.0015], ["O", 0.5446, 0.3497, 0.017], ["O", 0.6989, 0.4193, 0.1655], ["O", 0.2672, 0.0051, 0.0401], ["Ti", 0.643, 0.0174, 0.1252], ["Ti", 0.9365, 0.271, 0.3755], ["O", 0.5074, 0.6686, 0.6298], ["O", 0.0331, 0.6469, 0.3306], ["O", 0.4392, 0.522, 0.7874], ["Ti", 0.1099, 0.903, 0.1187], ["O", 0.8294, 0.6227, 0.7398], ["Ti", 0.6996, 0.3243, 0.02], ["Ti", 0.338, 0.0629, 0.7281], ["O", 0.7151, 0.6526, 0.0627], ["P", 0.0109, 0.5448, 0.2299], ["O", 0.8841, 0.7689, 0.4592], ["O", 0.2279, 0.1242, 0.8383], ["O", 0.8895, 0.3856, 0.7211], ["O", 0.0621, 0.2582, 0.8859], ["Ti", 0.168, 0.1827, 0.4648], ["O", 0.7774, 0.7518, 0.2628], ["O", 0.4326, 0.4648, 0.5689], ["O", 0.1286, 0.4446, 0.7176], ["Ti", 0.9759, 0.561, 0.7183], ["O", 0.9681, 0.8526, 0.1673]]}, "structure_after_r2scan": {"lattice_angstrom": [[11.205, 0.228, -0.04], [0.228, 10.965, 0.027], [-0.04, 0.027, 11.183]], "sites_fractional": [["Ti", 0.5211, 0.444, 0.1614], ["O", 0.2269, 0.1847, 0.6242], ["Ti", 0.3548, 0.7556, 0.621], ["Ti", 0.8856, 0.1316, 0.1178], ["O", 0.7094, 0.1754, 0.0991], ["P", 0.3993, 0.9636, 0.9962], ["Ti", 0.5666, 0.9523, 0.4098], ["Ti", 0.1702, 0.1573, 0.9991], ["O", 0.6013, 0.0453, 0.5418], ["P", 0.4995, 0.5311, 0.6701], ["O", 0.5209, 0.2519, 0.4828], ["O", 0.6593, 0.8079, 0.4458], ["Ti", 0.7338, 0.3521, 0.7437], ["O", 0.9623, 0.5141, 0.902], ["O", 0.8133, 0.9819, 0.083], ["O", 0.6506, 0.8544, 0.0841], ["O", 0.3036, 0.2559, 0.3954], ["Ti", 0.726, 0.4562, 0.3308], ["O", 0.613, 0.695, 0.8761], ["O", 0.3225, 0.7417, 0.4682], ["Ti", 0.0573, 0.6611, 0.9462], ["O", 0.4892, 0.5964, 0.1124], ["P", 0.0122, 0.708, 0.4574], ["O", 0.0472, 0.6863, 0.7871], ["O", 0.0466, 0.0705, 0.0707], ["O", 0.9642, 0.6177, 0.1221], ["O", 0.2875, 0.4752, 0.3682], ["O", 0.4063, 0.3506, 0.2247], ["Ti", 0.9218, 0.3548, 0.902], ["Ti", 0.7649, 0.6313, 0.8943], ["O", 0.0043, 0.2222, 0.5066], ["P", 0.5641, 0.1746, 0.5871], ["O", 0.3261, 0.9254, 0.6446], ["Ti", 0.4191, 0.3919, 0.4138], ["O", 0.4151, 0.9384, 0.3821], ["O", 0.7431, 0.4567, 0.903], ["Ti", 0.5682, 0.7163, 0.0305], ["Ti", 0.8279, 0.7963, 0.0999], ["O", 0.4671, 0.1567, 0.6822], ["Ti", 0.2603, 0.5188, 0.799], ["O", 0.2204, 0.2614, 0.101], ["O", 0.6267, 0.4746, 0.6799], ["O", 0.8995, 0.1478, 0.2735], ["O", 0.4242, 0.8291, 0.023], ["O", 0.4139, 0.9858, 0.8616], ["O", 0.1256, 0.482, 0.2017], ["O", 0.9191, 0.4575, 0.2859], ["O", 0.8944, 0.2945, 0.0556], ["O", 0.296, 0.3448, 0.8192], ["O", 0.0997, 0.2749, 0.3179], ["Ti", 0.1725, 0.2836, 0.7548], ["P", 0.7635, 0.7319, 0.3947], ["O", 0.7804, 0.3306, 0.4117], ["O", 0.1815, 0.0305, 0.4227], ["Ti", 0.2363, 0.3526, 0.2573], ["O", 0.2636, 0.6582, 0.7005], ["O", 0.8795, 0.7522, 0.9492], ["O", 0.1995, 0.565, 0.9384], ["O", 0.0984, 0.8061, 0.4685], ["O", 0.6342, 0.0184, 0.2826], ["O", 0.7528, 0.5975, 0.4256], ["O", 0.7688, 0.2488, 0.8715], ["Ti", 0.2536, 0.8785, 0.3907], ["O", 0.0086, 0.608, 0.5506], ["O", 0.6735, 0.2265, 0.6485], ["O", 0.4903, 0.0432, 0.0609], ["O", 0.5602, 0.4647, 0.3406], ["O", 0.2152, 0.8536, 0.2403], ["O", 0.1281, 0.7995, 0.9961], ["O", 0.5443, 0.3562, 0.0186], ["O", 0.6978, 0.4201, 0.168], ["O", 0.2728, 0.0063, 0.0395], ["Ti", 0.6461, 0.0205, 0.1229], ["Ti", 0.9402, 0.2755, 0.3712], ["O", 0.5038, 0.6687, 0.6389], ["O", 0.0296, 0.6456, 0.3321], ["O", 0.4356, 0.5154, 0.7888], ["Ti", 0.1108, 0.9009, 0.1182], ["O", 0.8234, 0.626, 0.7357], ["Ti", 0.6995, 0.3279, 0.0203], ["Ti", 0.3374, 0.0637, 0.7274], ["O", 0.725, 0.6476, 0.0628], ["P", 0.0079, 0.5462, 0.2306], ["O", 0.8821, 0.7749, 0.4577], ["O", 0.2253, 0.1218, 0.8383], ["O", 0.8889, 0.3826, 0.7242], ["O", 0.063, 0.2637, 0.8899], ["Ti", 0.1699, 0.1843, 0.4626], ["O", 0.7768, 0.7514, 0.2634], ["O", 0.4314, 0.4682, 0.5685], ["O", 0.1229, 0.4462, 0.7177], ["Ti", 0.9705, 0.5638, 0.716], ["O", 0.9735, 0.8518, 0.17]]}, "run_times": ["r²SCAN and HSE06 on the channel's crystal in our DFT code (8 atoms): 44 s on 16 vCPUs (Intel Xeon).", "melt and quench of the insulator on the channel with PET-MAD, 10 runs (228 atoms): 474 to 2,053 s each on 16 vCPUs (AMD EPYC, Intel Xeon).", "r²SCAN relaxation of the stack in our DFT code, 10 runs (228 atoms): 266 to 1,125 s each on 16 vCPUs (AMD EPYC, Intel Xeon).", "melt, quench and vibrations of the glass with PET-MAD, on its energy's gradient, 6 runs (93 atoms): 2,899 to 3,163 s each on 4 vCPUs (AMD EPYC).", "r²SCAN relaxation of the glass in our DFT code, 6 runs (93 atoms): 155 to 755 s each on 16 vCPUs (AMD EPYC, Intel Xeon).", "levels of the glass in our DFT code, once with HSE06 and twice with dielectric-dependent PBE0, 6 runs (93 atoms): 231 to 374 s each on 16 vCPUs (AMD EPYC, Intel Xeon)."]}